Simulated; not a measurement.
{"formula": "BaPtGeO6", "space_group": "P312", "property": "altermagnetism and spin splitting", "method": {"name": "r²SCAN", "program": "dft", "known_error": "Its classing of a given order agreed with a second analysis for all 137 antiferromagnets in our tests, so it is as sure as the calculated order and structure."}, "notes": ["The values leave out spin–orbit coupling.", "The remaining notes are on the crystal's structure and ground state.", "The magnetic orders were compared without spin–orbit coupling, which is strong on Pt, and can change which is lowest.", "r²SCAN can choose the wrong magnetic order, or give one to a crystal that really has none."], "caution": "The crystal's structure or ground state is in some doubt; see the notes after the results.", "structure": {"cell": {"a": 5.116, "c": 5.823}, "sites": [["Ba", "1a", 0, 0, 0], ["Pt", "1d", "1/3", "2/3", 0.5], ["Ge", "1f", "2/3", "1/3", 0.5], ["O", "6l", 0.3864, 0.0074, 0.6849]], "relaxed_in": "r²SCAN", "starting_structure": "a calculated one from the Alexandria database"}, "values": {"is_altermagnet": false, "largest_spin_moment_within_a_sphere_μB": 0.55}, "ground_state": {"method": "r²SCAN", "program": "dft", "energy_above_hull_meV_per_atom": 101, "magnetic_order": "antiferromagnetic"}, "notes_on_the_results": {"notes": ["In the calculated order, spins are parallel out to 5.12 Å, and opposed in all of the Pt–Pt pairs at 5.82 Å and in all at 7.75 Å. The real crystal's pattern can be another.", "It isn't an altermagnet, since a translation takes one spin's atoms to the other's, which makes the two spins' bands the same at every k-point. None of the orders that were searched is one.", "The remaining notes are on the crystal's structure and ground state.", "Without a U, the gap in r²SCAN of a compound with moments on an open d shell can be several times too narrow.", "By the formula's charges, its Pt has four 5d electrons, and in an octahedron spin–orbit coupling usually leaves such an ion with no moment (J = 0). So the real crystal may well have no moments on Pt, and no order of them. In our tests K₂OsBr₆ and Ba₂YIrO₆ kept their moments even with the coupling, though both are really non-magnetic (Warzanowski et al., doi:10.1103/PhysRevB.108.125120, 2023; and Hammerath et al., arXiv:1707.06027, 2017)."]}}